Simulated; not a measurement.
{"formula": "Y8Ag2Ga", "space_group": "C2/m", "property": "magnetic moments under pressure", "method": {"name": "r²SCAN, from cells of slightly less and more volume with the shape and atoms relaxed, at 0 K", "program": "dft", "known_error": "In our tests of r²SCAN on three strongly magnetic metals, the net moment's fall with pressure was within 12% of the measured one in two of them, but three times too small in YFe₂, and in 29 crystals whose d ln m/d ln V was 1 or more, another meta-GGA found no magnetic order in half, and typically differed by a factor of two in the rest."}, "caution": "The crystal's structure or ground state is in some doubt; see the notes after the results.", "structure": {"cell": {"a": 17.831, "b": 5.228, "c": 6.918, "beta": 107.41}, "sites": [["Y", "4i", 0.0918, 0, 0.4536], ["Y", "4i", 0.1679, 0, 0.9783], ["Y", "4i", 0.3024, 0, 0.6833], ["Y", "4i", 0.4707, 0, 0.2163], ["Ag", "4i", 0.3174, 0, 0.2814], ["Ga", "2a", 0, 0, 0]], "relaxed_in": "r²SCAN", "starting_structure": "a calculated one from the Alexandria database"}, "values": {"log_moment_slope_with_log_volume": 0.94, "hydrostatic_bulk_modulus_GPa": 53.1}, "ground_state": {"method": "r²SCAN", "program": "dft", "energy_above_hull_meV_per_atom": 35, "magnetic_order": "ferromagnetic", "kind_of_order_is_decided_in_this_method": false}, "notes_on_the_results": {"notes": ["With 2% less and more volume (steps of 0.02 in ln V), and the shape and atoms relaxed, in the same magnetic order, the pressure changes by +1.10 and −1.02 GPa, which is a bulk modulus of 53.1 GPa. Each 1% of volume changes a by 0.34%, b by 0.32% and c by 0.31%, and the angles too.", "The integral of the spin density's size, which is 0.13 μB per atom, changes by −1.92% when squeezed and by +1.86% when stretched, so d ln m/d ln V is 0.94. The net moment changes by −0.006 and +0.004 μB per formula unit.", "The remaining notes are on the crystal's structure and ground state.", "DFT often gives a metal weak moments that the real one lacks, so this one's may not be real."]}, "run_times": {"this_property": ["r²SCAN relaxation in a fixed cell, 9 runs (11 atoms, 315 k-points, spin-polarised): from 39 s (2 steps) to 3.4 min (3 steps) on 16 vCPUs, summing to 15 min."]}}